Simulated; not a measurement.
{"fragment": "SiH4", "formula": "SiH4", "covered_by": "Si*, 10 in the cell, or 9.9 a nm²", "face": "Rh(111)", "about": "Part of a network of reactions for the thermal atomic layer deposition of Rh on itself. The slab was cut from the crystal at rev-vdW-DF2's lattice (a = 3.811 Å), and is 6.6 Å thick, with its lowest 50% of atoms held. In rev-vdW-DF2's tests of this slab with Cl, CO and an adatom, a finer k-mesh than the energies' moved an energy of adsorption by up to 0.01 eV (0.6%), a wider cell (where the site was the same) by 0.04 eV (2.1%), and more held layers by 0.06 eV (3.0%), where the percentages are of those energies' mean size. The clean slab has no moment in rev-vdW-DF2, but r²SCAN+rVV10 has a magnetic state that is 3 meV an atom lower, which isn't used.", "method": "Plane-wave PAW DFT in our DFT code. rev-vdW-DF2 made the structures and vibrations, from starts that learned potentials proposed, and r²SCAN+rVV10, optB88-vdW and RPBE are single points on those structures. optB88-vdW is close kin to rev-vdW-DF2, so their agreement shows little. RPBE has no dispersion, so it binds large fragments too weakly, to the slab and to each other. A star marks what is adsorbed. Energies are electronic, with no zero-point energy unless they say so. PET-MAD ran with D3 dispersion. The slab is Rh64, with its lowest 32 atoms held, in a cell of 1.01 nm² by 25 Å, with a dipole correction. Its k-mesh is 2×2 shifted for structures and 3×3 shifted for energies, which are extrapolated from a Gaussian smearing of 0.2 eV. Each energy had a search for lower electronic states. rev-vdW-DF2's also tested for a magnet, and the other methods have spin only where it found one. In a bond or a structure the slab's atoms are marked (s) and the layer's (l), and z is from the slab's highest atom under the layer alone. Atoms count as bonded within 1.22 times the sum of their covalent radii plus 0.1 Å, and hollows of different stacking aren't told apart. Wavenumbers are with the slab held still, so by the reduced mass the stretch of a bond to one of its atoms is too low, by up to about half where that atom is much the lighter. The layer is held still too, so the stretch of a heavy atom's bond to one of its light atoms can be several times too low. The layer serves as the surface. Its atoms stay near their places in the lowest arrangement found in which all touch the slab, and none of the slab's moves by over about 1.8 Å. Each energy is taken against that layer alone. Whatever the equation names is added to the whole layer. Whether such a layer would form, or last at a process's temperature, isn't tested here.", "the_layer_alone_in_rev-vdW-DF2": {"copies_by_their_bonds": {"Si to 3 Rh": 10}, "contacts_of_bonding_length_between_copies": {"Si–Si": 10}}, "known_errors": ["Against 9 binding energies of H, O and small molecules on Ru, Rh and Ir, derived from measurements, the mean absolute error was 0.33 eV (29% of the mean size) in rev-vdW-DF2, 0.49 (43%) in r²SCAN+rVV10, 0.33 (29%) in optB88-vdW and 0.29 (25%) in RPBE. In rev-vdW-DF2, all of them were too strong. RPBE's error is mostly that of NH₃ and two alkanes, which it binds too weakly or not at all. In rev-vdW-DF2, 7 differences between them of over 0.2 eV (0.61 on average) were 25% off, and 100% had the right sign. So rev-vdW-DF2 missed our pass mark (0.2 eV and 25%, with differences under 50% off and 85% right in sign). Trends between faces are barely tested. No measured case had a halogen, a precursor or a large ligand, or was on Mo or a compound.", "That check is of clean faces. Among spectators only two values were checked, water's binding among O on Ru and CO's barrier to burning among O on Rh (with 0.44 of a layer, against the measured 0.5), and the mean absolute error was 0.18 eV (20% of the mean size) in rev-vdW-DF2, 0.33 (37%) in r²SCAN+rVV10, 0.18 (21%) in optB88-vdW and 0.27 (30%) in RPBE. These are too few for a pass.", "A lower arrangement may exist. A fragment that is no step's reactant has seldom had such a start.", "Of 161 random states and tops on covered faces, a search twice as long from another seed found one lower by over 0.1 eV for 29 (18%), by 1.12 eV at most, and only a higher one for 25. It found one for 1 of the 2 that had none.", "In 14 random cases with no spin in the narrower cells, VASP's r²SCAN+rVV10 gave the saddles' heights over their two ends within 0.008 eV of this program's on average (1.0% of their mean size), and 0.04 eV at worst."], "search": "The learned potential PET-MAD relaxed 32 starts, and then 16 changes to the lowest. The starts brought the free molecule down onto the layer, so a lower form may lie behind a barrier. Another learned potential relaxed the lowest again, with more starts. DFT relaxed 5 of the proposed structures.", "reaction": "SiH4(g) → SiH4*", "its_energy_eV": {"covered": {"rev-vdW-DF2": -0.23, "r²SCAN+rVV10": -0.25, "optB88-vdW": -0.29, "RPBE": 0.13, "range": "0.42 eV, 187% of their mean size (0.06 eV without RPBE)", "signs": "differ, but only by RPBE's"}}, "in_rev-vdW-DF2": {"bonded": "no bond to the slab", "bonds_to_the_slab_Å": "none, and the nearest contact is 3.27 Å", "own_bonds_Å": {"Si1–H2": 1.49, "Si1–H3": 1.49, "Si1–H4": 1.49, "Si1–H5": 1.49}, "bader_charge_e": -0.03, "bader_charges_e": {"Si1": 2.61, "H2": -0.66, "H3": -0.67, "H4": -0.65, "H5": -0.66}, "work_function_eV": {"the_layer_alone": 5.16, "with_it": 5.1}, "wavenumbers_cm-1": "35 47 60 100 129 144 862 874 876 935 936 2155 2162 2169 2169", "structure_Å": "Si1 0.00 0.00 4.85; H2 -0.19 -1.48 4.93; H3 0.77 0.33 3.61; H4 0.76 0.48 6.04; H5 -1.33 0.68 4.79"}, "notes": ["On the clean face it relaxed to SiH* + 3 H*."], "run_times": ["a search for a fragment's layers with the learned potential PET-MAD (84 atoms): 1,274 s on 16 vCPUs (AMD EPYC).", "anneals by molecular dynamics, and relaxations with a learned potential, and not DFT (74 atoms): 108 s on one shared H100.", "relaxations with a learned potential, and not DFT, 2 runs (74 to 79 atoms): 1 to 7 s each on one shared H100.", "rev-vdW-DF2 relaxation of a slab in our DFT code, 9 runs (74 to 79 atoms): 38 to 455 s each on 16 vCPUs (AMD EPYC, Intel Xeon).", "rev-vdW-DF2 single point on a slab in our DFT code, with a search for lower electronic states, 4 runs (74 to 79 atoms): 53 to 319 s each on 16 vCPUs (AMD EPYC, Intel Xeon).", "a search for a fragment's poses with the learned potential PET-MAD (79 atoms): 304 s on 16 vCPUs (Intel Xeon).", "r²SCAN+rVV10 single point on a slab in our DFT code, with a search for lower electronic states, 2 runs (74 to 79 atoms): 138 to 290 s each on 16 vCPUs (AMD EPYC, Intel Xeon).", "optB88-vdW single point on a slab in our DFT code, with a search for lower electronic states, 2 runs (74 to 79 atoms): 68 to 72 s each on 16 vCPUs (AMD EPYC, Intel Xeon).", "RPBE single point on a slab in our DFT code, with a search for lower electronic states, 2 runs (74 to 79 atoms): 50 to 170 s each on 16 vCPUs (AMD EPYC, Intel Xeon).", "rev-vdW-DF2 force constants of an adsorbate by finite differences in our DFT code (79 atoms): 381 s on 16 vCPUs (AMD EPYC)."]}